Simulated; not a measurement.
{"formula": "Gd5C2Cl9", "space_group": "P2_1/c", "property": "magnetic ground state among collinear orders", "method": {"name": "r²SCAN+rVV10", "program": "dft", "known_error": "On compounds whose moments are Gd's in our tests, it told rightly whether a magnet has a net moment or is an antiferromagnet in 74 of 88, and gave a net moment to 14 of the 68 antiferromagnets. Its competing phases and elements may have used any of our builds. Put on one zero, their energies agreed within 0.13 meV per atom in nine of ten, but about one magnetic run in fifty ended in another state."}, "notes": ["The moments are spins alone, and a site's is that within a sphere whose radius is about 0.4 of its atom's shortest bond.", "A label such as Gd1 counts that element's sites, in the structure's order."], "caution": "Some of these results are doubtful; see the notes after them.", "structure": {"cell": {"a": 9.112, "b": 16.048, "c": 12.811, "beta": 119.67}, "sites": [["Gd", "4e", 0.0018, 0.168, 0.227], ["Gd", "4e", 0.0137, 0.0554, 0.7312], ["Gd", "4e", 0.1746, 0.5475, 0.5399], ["Gd", "4e", 0.2424, 0.1876, 0.0574], ["Gd", "4e", 0.383, 0.0571, 0.3218], ["C", "4e", 0.0714, 0.0315, 0.1744], ["C", "4e", 0.1365, 0.0897, 0.1234], ["Cl", "4e", 0.0719, 0.6914, 0.6635], ["Cl", "4e", 0.0954, 0.5727, 0.1419], ["Cl", "4e", 0.1072, 0.1961, 0.6423], ["Cl", "4e", 0.2951, 0.6779, 0.4663], ["Cl", "4e", 0.3069, 0.1806, 0.4363], ["Cl", "4e", 0.3174, 0.0643, 0.9426], ["Cl", "4e", 0.3116, 0.5587, 0.9558], ["Cl", "4e", 0.4842, 0.5675, 0.7408], ["Cl", "4e", 0.47, 0.6805, 0.2402]], "relaxed_in": "r²SCAN+rVV10", "starting_structure": "a calculated one from the Materials Project"}, "values": {"magnetic_order": "ferrimagnetic", "kind_of_order_is_decided_in_this_method": false, "net_moment_μB_per_formula_unit": 7.0, "magnetisation_T": 0.2, "site_moments_μB": {"Gd1": 6.92, "Gd2": 6.84, "Gd3": -6.95, "Gd4": -6.83, "Gd5": 6.92}, "list_of_orders": [{"order": "spins opposed in none of the Gd3–Gd3 pairs at 3.20 Å, none of the Gd1–Gd5 pairs at 3.54 Å, all of the Gd1–Gd3 pairs at 3.55 Å, all of the Gd1–Gd4 pairs at 4.35 Å, all of the Gd5–Gd5 pairs at 4.37 Å, all of the Gd2–Gd4 pairs at 5.56 Å, all of the Gd4–Gd5 pairs at 5.60 Å and all of the Gd1–Gd3 pairs at 6.09 Å", "energy_meV_per_magnetic_atom": -4.0}, {"order": "spins opposed in none of the Gd3–Gd3 pairs at 3.20 Å, none of the Gd1–Gd5 pairs at 3.54 Å, all of the Gd1–Gd3 pairs at 3.55 Å, none of the Gd1–Gd4 pairs at 4.35 Å, all of the Gd5–Gd5 pairs at 4.37 Å, none of the Gd2–Gd4 pairs at 5.56 Å, none of the Gd4–Gd5 pairs at 5.60 Å and none of the Gd1–Gd3 pairs at 6.09 Å", "energy_meV_per_magnetic_atom": -3.9}, {"order": "spins opposed in all of the Gd3–Gd3 pairs at 3.20 Å, all of the Gd1–Gd5 pairs at 3.54 Å, none of the Gd1–Gd3 pairs at 3.55 Å, all of the Gd1–Gd4 pairs at 4.35 Å, all of the Gd5–Gd5 pairs at 4.37 Å, none of the Gd2–Gd4 pairs at 5.56 Å, none of the Gd4–Gd5 pairs at 5.60 Å and none of the Gd1–Gd3 pairs at 6.09 Å", "energy_meV_per_magnetic_atom": -3.8}, {"order": "the ground state's order (spins opposed in none of the Gd3–Gd3 pairs at 3.20 Å, none of the Gd1–Gd5 pairs at 3.54 Å, all of the Gd1–Gd3 pairs at 3.55 Å, all of the Gd1–Gd4 pairs at 4.35 Å, none of the Gd5–Gd5 pairs at 4.37 Å, all of the Gd2–Gd4 pairs at 5.56 Å, all of the Gd4–Gd5 pairs at 5.60 Å and all of the Gd1–Gd3 pairs at 6.09 Å)", "energy_meV_per_magnetic_atom": -3.7}, {"order": "parallel spins", "energy_meV_per_magnetic_atom": 0}]}, "ground_state": {"method": "r²SCAN+rVV10", "program": "dft", "energy_above_hull_meV_per_atom": 6}, "notes_on_the_results": {"notes": ["By their coarse meshes of k-points, the list's energies can be several meV off.", "The magnetic order is undecided, since the lowest states are too close to rank with confidence. One of them has opposed spins and no net moment, and the values are for another. Spins are parallel out to 3.20 Å, and opposed in all of the Gd1–Gd3 pairs at 3.55 Å and in all of the Gd3–Gd5 pairs at 3.56 Å. The pairs that Cl bridges at over 140° are Gd–Cl–Gd at 5.54 Å (168°), all parallel; and Gd–Cl–Gd at 5.56 to 6.09 Å (169 to 177°), all opposed.", "No state is clearly lower than this one, of those found from 75 collinear starts. The list's distances and energies, per Gd, are from rougher runs with fewer k-points, on the structure relaxed from parallel spins. With the full k-points, and relaxed only where that promised a gain, this state lies 3.7 meV per Gd below parallel spins. Relaxing this order promised next to no gain, so its structure is the one to which the parallel start relaxed. The list leaves out further states, from −3.5 up.", "At its size, the gap in r²SCAN+rVV10 is typically 20 to 40% too narrow, by our tests, and can be under half the real one."]}}